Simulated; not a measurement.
{"formula": "CdZnS2", "space_group": "Pmc2_1", "property": "point defect", "of": {"defect": "S on Cd's site"}, "method": {"name": "r²SCAN supercell at one k-point, searched from several starting structures in PBEsol, corrected for its size, and set against HSE06's band edges", "program": "VASP 6.6.1, with our DFT code for the band edges and the permittivity, and pydefect 0.10.1 for the correction", "known_error": "This sort of defect wasn't checked systematically, but donors' levels deeper than 0.1 eV were 0.4 eV from measured ones on average, and anion vacancies' 0.6 eV; formation energies were 0.5 eV off for Schottky and Frenkel pairs, nearly all in halides, and a like calculation of neutral oxygen vacancies was 0.8 eV off."}, "notes": ["Charges from +4 to −2 were calculated, in a supercell of 48 atoms whose images lie 9.5 Å apart. There, at one mean-value k-point, away from Γ, VASP relaxed 27 defect structures with PBEsol, and then, with r²SCAN, the best at each charge that the defect held. A relaxation stops, often at its first step in the second functional, once it is predicted to gain under 4 meV more in the first or 8 meV in the second, and that gain is counted. One that runs out of steps may have up to 50 meV left. The size correction (after Kumagai and Oba) uses a static permittivity of 8.6 to 9.1 by axis.", "The remaining notes are on the crystal's structure and ground state.", "The gap in r²SCAN is typically 20 to 30% too narrow, by our tests."], "caution": "Some of these results are doubtful; see the notes after them.", "structure": {"cell": {"a": 3.951, "b": 6.937, "c": 6.516}, "sites": [["Cd", "2a", 0, 0.1718, 0], ["Zn", "2b", 0.5, 0.338, 0.4961], ["S", "2a", 0, 0.1803, 0.3903], ["S", "2b", 0.5, 0.3533, 0.8548]], "relaxed_in": "r²SCAN", "starting_structure": "a calculated one from the Alexandria database"}, "values": {"host_band_gap_eV": 2.62, "stable_charges": [2, 1, 0, -2], "further_charges_may_be_stable": true, "transition_levels": [{"charges": "+2/+1", "above_valence_band_eV": 0.03, "below_conduction_band_eV": 2.59}, {"charges": "+1/0", "above_valence_band_eV": 0.74, "below_conduction_band_eV": 1.88}, {"charges": "0/-2", "above_valence_band_eV": 1.82, "below_conduction_band_eV": 0.79}], "formation_energy_with_fermi_level_at_valence_band_top_eV": {"+2": 1.14, "+1": 1.17, "0": 1.91, "-1": 3.75, "-2": 5.56}, "formation_energy_with_fermi_level_in_mid_gap_eV": 1.91, "growth_for_these_energies": {"favours_the_defect": "most", "chemical_potentials_from_elements_at_0_K_eV": {"S": 0.0, "Cd": -1.62}, "in_equilibrium_with": ["the phases into which the crystal would decompose, in its place", "elemental S", "solid CdS from the Materials Project"]}, "opposite_growth": {"chemical_potentials_from_elements_at_0_K_eV": {"S": -1.62, "Cd": 0.0}, "in_equilibrium_with": ["the phases into which the crystal would decompose, in its place", "elemental Cd", "solid CdS from the Materials Project"], "adds_to_formation_energy_eV": 3.24}, "unpaired_electrons": {"+2": 0, "+1": 1, "0": 0, "-2": 0}, "capture_of_a_carrier": {"charge_before": -2, "captures": "hole", "zero_phonon_line_eV": 1.81, "relaxation_energy_eV": 0.52, "mean_phonon_energy_meV": 26, "huang_rhys_factor": null, "classical_barrier_to_nonradiative_capture_eV": 0.78, "emission_peak_if_radiative_eV": 1.28, "emission_width_at_300_K_eV": 0.4}}, "ground_state": {"method": "r²SCAN", "program": "our DFT code", "energy_above_hull_meV_per_atom": 13, "magnetic_order": "none"}, "notes_on_the_results": {"notes": ["Aligned by the mean electrostatic potential, HSE06's valence-band top lies 0.42 eV below r²SCAN's, and its conduction-band bottom 0.20 eV above r²SCAN's, whose gap is 2.00 eV with the supercell's settings. Unless it is said below, a deep level stays put while those edges move, so its depth changes by that edge's shift.", "The level (0/−2) takes more than one electron at once, but there the charge −1 lies 0.02 eV higher, so near that a negative U isn't shown.", "At a charge of +2, it has 2 S at 2.07 Å, where Cd had 4 S at 2.54 Å (of which 2 S are now 2.75 to 2.81 Å away), and lies 0.3 Å off the site. At a charge of +1, with one unpaired electron and 76% of the atoms' spin on three S, it has 2 S at 2.09 Å, where Cd had 4 S at 2.54 Å (of which 2 S are now 2.97 Å away), and lies 0.5 Å off the site. At a charge of 0, it has 2 S at 2.17 Å, where Cd had 4 S at 2.54 Å (of which 2 S are now 2.78 to 3.34 Å away), and lies 0.9 Å off the site. At a charge of −2, it has 1 S at 2.07 Å and 1 Zn at 2.28 Å, where Cd had 4 S at 2.54 Å (of which 3 S are now 3.01 to 3.61 Å away), and lies 1.7 Å off the site, and one S atom has moved 0.8 Å away from the defect's site.", "These energies put the crystal 13 meV per atom above its competing phases of other formulas, which is within the functional's error, so it is taken as level with them, which narrows the chemical potentials' range or fixes them.", "At a charge of −2 the defect can capture a hole from the valence-band top, which frees 1.81 eV. The atoms then move, by 7.9 amu^½ Å in mass-weighted distance, and give 0.52 eV to phonons, so the emission peaks at 1.28 eV. Of that relaxation, 0.13 eV is the correction for the cell's size, mostly for the ions' polarisation beyond it. The motion and its forces are only those within the cell. By the forces that set off that motion, the phonons' mean energy is 26 meV, and so the Huang–Rhys factor is 20. That makes the band 0.28 eV wide at half its height in the cold, and 0.40 eV at 300 K. The two states' parabolas cross 0.78 eV up, which is the classical barrier to capture without light. Any error in HSE06's gap passes into these energies. This capture is at the level (−1/−2), 1.81 eV above the valence-band top and 0.81 eV below the conduction-band bottom. That isn't among the levels above, since the state at a charge of −1 misses being stable by 0.02 eV where it comes nearest. In that state, with one unpaired electron and 65% of the atoms' spin on two S, it has 1 S at 1.99 Å and 1 Zn at 2.33 Å, where Cd had 4 S at 2.54 Å (of which 3 S are now 2.95 to 4.00 Å away), and lies 1.9 Å off the site, and one S atom has moved 1.0 Å off its site. Stiff modes rule the phonons' mean energy, and far softer ones the atoms' motion, so that Huang–Rhys factor can't be trusted. In our tests in GaN, this method's emission peaks were 0.15 to 0.9 eV too low.", "That near the valence-band top, and at so high a charge, (+2/+1) may not lie in the gap at all, given the error of the correction for the cell's size.", "The level (+2/+1) lies inside r²SCAN's own valence band, and would leave the gap if it moved with that edge to HSE06's. Only the nearest neighbours are listed, so longer bonds may be left out. HSE06 often makes so wide a gap too narrow, by a few tenths of an eV or, in the widest, by over 2 eV, so levels may lie further from one edge or both than is given, and one just inside the true gap may be missed. The edges' error also passes into the formation energies of charged states, and of those with a shallow or localised carrier.", "Another form of this crystal is 5 meV per atom lower, so this one may be unstable to a distortion that this supercell can't hold."]}, "run_times": {"this_property": ["Our DFT code, r²SCAN single point (8 atoms, 54 k-points): 10 s on 4 vCPUs (AMD EPYC).", "Our DFT code, HSE06 single point (8 atoms, 54 k-points): 39 s on 16 vCPUs (AMD EPYC).", "Our DFT code, r²SCAN single point with band energies (8 atoms, 108 k-points, bands at 4 k-points): 12 s on 4 vCPUs (AMD EPYC).", "Our DFT code, r²SCAN DFPT Γ-point phonons, permittivity and Born charges with their ground state (8 atoms, 90 k-points, further k-points of its own for the field's response): 36 s on 16 vCPUs (AMD EPYC).", "pydefect, finite-size charge corrections, 27 runs: 2 s each on 4 vCPUs (Intel Xeon), summing to 54 s.", "Its runs, timed or not, include those on the perfect crystal, and any on an element, but not those behind its hull of competing phases."]}}